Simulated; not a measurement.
{"formula": "Cr2SnTeO8", "space_group": "Cmmm", "property": "magnetic ground state among collinear orders", "method": {"name": "r²SCAN+U (U = 1 eV on Cr)", "program": "our DFT code", "known_error": "On oxides and halides with a U in our tests, it told rightly whether a magnet has a net moment or is an antiferromagnet in 158 of 184, missed measured ordered moments by 0.3 μB on average, and gave an order to 10 of 11 that really have none. Its competing phases and elements may have used one too. Put on one zero, their energies agreed within 0.13 meV per atom in nine of ten, but about one magnetic run in fifty ended in another state."}, "notes": ["The moments are spins alone, and a site's is that within a sphere whose radius is about 0.4 of its atom's shortest bond.", "The values with spin–orbit coupling rest on a further run, with no atom moved and the spins started along c. All the others leave it out.", "In our tests on oxides, the gap in r²SCAN with a U missed measured ones by 0.5 eV on average, and was about as often too wide as too narrow."], "caution": "Some of these results are doubtful; see the notes after them.", "structure": {"cell": {"a": 6.409, "b": 6.563, "c": 6.199}, "sites": [["Cr", "4k", 0, 0, 0.2492], ["Sn", "2b", 0.5, 0, 0], ["Te", "2c", 0.5, 0, 0.5], ["O", "4g", 0.1885, 0, 0], ["O", "4h", 0.2008, 0, 0.5], ["O", "8n", 0, 0.3051, 0.2651]], "relaxed_in": "r²SCAN+U (U = 1 eV on Cr)", "starting_structure": "a calculated one from the Alexandria database"}, "values": {"magnetic_order": "antiferromagnetic", "kind_of_order_is_decided_in_this_method": true, "net_moment_μB_per_formula_unit": 0.0, "site_moments_μB": {"Cr": [2.42, -2.42]}, "with_spin_orbit": {"sizes_of_spin_moments_μB": {"Cr": 2.42}}, "without_it_on_the_same_k_points": {"sizes_of_spin_moments_μB": {"Cr": 2.42}}, "list_of_orders": [{"order": "the ground state's order (spins opposed in none of the Cr–Cr pairs at 3.09 Å, all at 3.12 Å and half at 4.58 Å)", "energy_meV_per_magnetic_atom": -6.3}, {"order": "spins opposed in none of the Cr–Cr pairs at 3.09 Å, all at 3.12 Å and none at 4.58 Å", "energy_meV_per_magnetic_atom": -5.8}, {"order": "spins opposed in all of the Cr–Cr pairs at 3.09 Å, all at 3.12 Å and none at 4.58 Å", "energy_meV_per_magnetic_atom": -5.3}, {"order": "spins opposed in all of the Cr–Cr pairs at 3.09 Å, all at 3.12 Å and half at 4.58 Å", "energy_meV_per_magnetic_atom": -4.8}, {"order": "parallel spins", "energy_meV_per_magnetic_atom": 0}]}, "ground_state": {"method": "r²SCAN+U", "program": "our DFT code", "energy_above_hull_meV_per_atom": 44}, "repeats": [{"of": "relaxation and ground state", "report": ["VASP relaxed Cr₂SnTeO₈ again in r²SCAN+U, from our DFT code's structure but with its own starting spins, with VASP's own PAW files. Our DFT code's values are in brackets.", "It has space group Cmmm, with a = 6.408 Å (6.409 Å), b = 6.566 Å (6.563 Å), c = 6.195 Å (6.199 Å), and no atom shifted by more than 0.005 Å within the cell.", "Formation energy: −1.881 eV per atom (−1.877).", "Volume: 10.86 Å³ per atom (10.86).", "Gap: 1.64 eV (1.44).", "Net moment: 0.00 μB per formula unit (0.00).", "Largest site moment: 2.41 μB (2.42).", "VASP's U acts within its atomic spheres, on other orbitals than our DFT code's, so the codes differ more than they would without a U. VASP's fitted energies for Cr and O were matched to our DFT code's results, so the formation energies agree partly by construction.", "Magnetism: antiferromagnetic, with no net moment. Spins are opposed in all of the Cr–Cr pairs at 3.10 Å. The spins form alternating (001) layers, 3.1 Å apart. The moments within atomic spheres, whose radii are about 0.4 of each atom's shortest bond and so grow with it, are Cr ±2.41 μB.", "This is the lowest state found from 13 collinear starts. On the structure relaxed from parallel spins, rougher runs with fewer k-points give the states these energies in meV per Cr, by the share of Cr–Cr pairs that are opposed: all at 3.09 Å, all at 3.11 Å and half at 4.58 Å, −8.9; none at 3.09 Å, all at 3.11 Å and all at 4.58 Å, −7.9; none at 3.09 Å, all at 3.11 Å and half at 4.58 Å, −7.8; none at 3.09 Å, all at 3.11 Å and none at 4.58 Å, −7.4; this order (all at 3.09 Å, all at 3.11 Å and none at 4.58 Å), −7.2; parallel, 0. With each relaxed and with the full k-points, this state lies 7.7 meV per Cr below parallel spins. The order that is lowest in the list ends 0.6 meV per Cr above this one. In the rougher runs, another order has nearly this one's energy, and a gap in r²SCAN+U that is about 0.4 eV narrower. The list leaves out further states, from −4.2 up."], "run_times": {"this_calculation": ["VASP, r²SCAN+U single point, 14 runs: from 63 s (12 atoms, 32 k-points, spin-polarised, light settings) to 25 min (24 atoms, 64 k-points, spin-polarised, light settings) on 4 vCPUs, summing to 2.7 h.", "VASP, r²SCAN+U single point, 8 runs (spin-polarised): from 3.0 min (12 atoms, 192 k-points) to 11 min (24 atoms, 96 k-points) on 16 vCPUs, summing to 49 min.", "The learned potential PET-OMat, finite-difference Hessian to precondition DFT's relaxation, 3 runs: from 12 s (12 atoms) to 14 s (24 atoms) on 4 vCPUs (AMD EPYC), summing to 39 s.", "VASP, r²SCAN+U relaxation, 2 runs (spin-polarised, 2 steps): 1.9 min (12 atoms, 72 k-points) and 7.2 min (24 atoms, 16 k-points) on 16 vCPUs.", "VASP, r²SCAN+U relaxation (12 atoms, 32 k-points, spin-polarised, 2 steps): 4.0 min on 4 vCPUs (Intel Xeon).", "VASP, r²SCAN+U single point with band energies (12 atoms, 192 k-points, bands at 134 k-points, spin-polarised): 7.6 min on 16 vCPUs (Intel Xeon).", "Together these used 29 vCPU-hours."]}}], "notes_on_the_results": {"notes": ["By their coarse meshes of k-points, the list's energies can be several meV off.", "Spins are parallel out to 3.09 Å, and opposed in all of the Cr–Cr pairs at 3.11 Å. The spins form (111) layers 1.8 Å apart, two up and two down.", "This is the lowest state found from 13 collinear starts. The list's distances and energies, per Cr, are from rougher runs with fewer k-points, on the structure relaxed from parallel spins. With the two compared states relaxed and with the full k-points, this state lies 6.6 meV per Cr below parallel spins. The list leaves out further states, from −4.7 up."]}}